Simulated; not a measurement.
{"formula": "Sr2Rh4InSn3", "space_group": "P-4m2", "property": "electric field gradients and quadrupole couplings", "method": {"name": "r²SCAN", "program": "dft", "known_error": "In our tests on 74 crystals, 83 quadrupole couplings of various elements lay typically 10% from the measured ones, and within 25% four times in five, though small ones can be far off."}, "notes": ["The gradients are for atoms at rest. Vzz is the tensor's principal value of largest size. A coupling is the size of eQVzz/h, for the isotope's tabulated quadrupole moment Q (Stone, IAEA, INDC(NDS)-0833, 2021). A site's number counts its element's sites in the structure's order.", "Spin–orbit coupling is left out, which can move the gradients at and beside In and Sn. In our tests it moved some heavy elements' by next to nothing, and Bi's in Bi₂Se₃ by over half."], "caution": "Some of these results are doubtful; see the notes after them.", "structure": {"cell": {"a": 4.521, "c": 10.847}, "sites": [["Sr", "2g", 0, 0.5, 0.2442], ["Rh", "1a", 0, 0, 0], ["Rh", "1b", 0.5, 0.5, 0], ["Rh", "2g", 0, 0.5, 0.633], ["In", "1c", 0.5, 0.5, 0.5], ["Sn", "1d", 0, 0, 0.5], ["Sn", "2g", 0, 0.5, 0.8756]], "relaxed_in": "r²SCAN", "starting_structure": "a calculated one from the Alexandria database"}, "values": {"sites": {"Sr": {"Vzz_1e21_V_per_m2": 1.58, "asymmetry": 0.1, "isotope": "87Sr", "quadrupole_coupling_size_MHz": 11.6, "highest_NQR_line_MHz": 1.94}, "Rh1": {"Vzz_1e21_V_per_m2": 1.1, "asymmetry": 0.0}, "Rh2": {"Vzz_1e21_V_per_m2": 1.57, "asymmetry": 0.0}, "Rh3": {"Vzz_1e21_V_per_m2": 2.41, "asymmetry": 0.81}, "In": {"Vzz_1e21_V_per_m2": -0.92, "asymmetry": 0.0, "Vzz_axis": "along c", "isotope": "115In", "quadrupole_coupling_size_MHz": 17.2, "highest_NQR_line_MHz": 2.87}, "Sn1": {"Vzz_1e21_V_per_m2": -7.24, "asymmetry": 0.0}, "Sn2": {"Vzz_1e21_V_per_m2": -7.31, "asymmetry": 0.07}}}, "ground_state": {"method": "r²SCAN", "program": "dft", "energy_above_hull_meV_per_atom": 0, "magnetic_order": "none"}, "notes_on_the_results": {"notes": ["At In, a coarser mesh of k-points changes the gradient by 6%.", "By Löwdin's projections, In's p orbital along the axis of Vzz holds 0.72 electrons, and the two across it 0.65 each on average. These counts move charge from anions to cations, so they compare only between sites with like neighbours, and to about 0.03 electron. In our tests an imbalance of under 0.2 electron followed the gradient poorly.", "At Sr, Rh1, Rh2, Rh3, Sn1 and Sn2, a coarser mesh of k-points may change the gradient by up to a quarter, or by 0.04 × 10²¹ V/m² where it is small.", "Where the asymmetry is near 1, Vzz's sign and axis say little."]}, "run_times": {"this_property": ["r²SCAN single point with electric field gradients (10 atoms, 1,800 k-points): 27 s on 16 vCPUs (AMD EPYC).", "r²SCAN single point with electric field gradients (10 atoms, 784 k-points): 46 s on 4 vCPUs (AMD EPYC).", "r²SCAN single point (10 atoms, 384 k-points): 40 s on 4 vCPUs (AMD EPYC).", "Together these used 13 vCPU-minutes."]}}